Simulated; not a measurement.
{"formula": "Rb4OIBr", "space_group": "Cmcm", "property": "refractive index and optical absorption", "method": {"name": "r²SCAN+rVV10 by independent particles, moved to HSE06's gap, without excitons, local fields, phonons or spin–orbit coupling", "program": "dft", "known_error": "In our tests on 54 crystals with direct gaps over 1.2 eV, it missed the refractive index measured below the gap by 3% on average, while Abbe numbers were about a quarter too high, and absorption near the edge was often only half the measured."}, "notes": ["If p, d or f levels of I form a band edge, spin–orbit coupling mixes them, which can brighten a weak or forbidden transition, though not one that parity forbids, and can shrink the spread between polarisations.", "The onsets share the error of HSE06's gap. In our tests on 150 semiconductors to which it gave 1 to 4 eV, HSE06 missed the measured gap by 0.3 eV on average, and was up to about 1 eV too narrow in ionic ones."], "caution": "The crystal's structure or ground state is in some doubt; see the notes after the results.", "values": {"refractive_index_at_long_wavelengths": 1.66, "electronic_permittivity": 2.76, "refractive_index_at_589_nm": 1.71, "refractive_index_at_589_nm_by_polarisation": {"along a": 1.69, "along b": 1.74, "along c": 1.69}, "birefringence_at_long_wavelengths": 0.03, "birefringence_at_589_nm": 0.053, "abbe_number": null, "onset_of_direct_absorption_at_1_per_μm_eV": 2.48, "onset_above_band_gap_eV": 0.61, "onset_of_direct_absorption_at_10_per_μm_eV": 5.59, "direct_absorption_at_589_nm_per_μm": 0.56, "efficiency_of_an_ideal_solar_cell_0.5_μm_thick_by_direct_absorption_percent": 12.9}, "structure": {"cell": {"a": 7.681, "b": 17.624, "c": 7.69}, "sites": [["Rb", "4c", 0, 0.0939, 0.25], ["Rb", "4c", 0, 0.3973, 0.25], ["Rb", "8d", 0.25, 0.25, 0], ["O", "4c", 0, 0.2463, 0.25], ["I", "4c", 0, 0.6026, 0.25], ["Br", "4c", 0, 0.8888, 0.25]], "relaxed_in": "r²SCAN+rVV10", "starting_structure": "a calculated one from the Alexandria database"}, "ground_state": {"method": "r²SCAN+rVV10", "program": "dft", "energy_above_hull_meV_per_atom": 16, "magnetic_order": "none"}, "notes_on_the_results": {"notes": ["Every transition is moved up by 0.86 eV, which makes the least direct gap 1.87 eV, as in HSE06. That is also its band gap.", "The transition across r²SCAN+rVV10's least direct gap, at Γ, is weak: its Kane energy 2|p|²/m is 0.15 eV, as a mean over polarisations (0.22 along a, 0.00 along b and 0.22 along c). That is summed over the 2 transitions within about 0.03 eV of the lowest. No transition at that point up to 3.0 eV higher has a mean Kane energy of 1 eV.", "Direct absorption that is under 1 per μm, but can still matter in a thick piece, begins at the least direct gap of 1.87 eV.", "Some polarisation reaches 1 per μm at 2.42 eV, and at 3.56 eV all of them do, a spread of 1.14 eV. By axis, it is first reached at 3.49 eV along a, 2.42 eV along b and 3.56 eV along c.", "Up to 9 eV, the mean ε₂, smoothed by 0.1 eV, has peaks of 3.9 at 7.6 eV and 3.4 at 8.3 eV.", "Light of 589 nm lies above the direct gap, so the index there is the real part of a complex one, which we haven't tested and which can change fast with the wavelength. The mean index doesn't rise from 656 nm to 486, where it is 1.72 and 1.71, so it has no Abbe number.", "Sunlight (AM1.5G) offers 17.7 mA/cm² above the band gap of 1.87 eV, of which a film 500 nm thick on a mirror, with no reflection at its front, absorbs 9.0. With only the radiative loss of a perfect absorber with that gap, a film's efficiency would be 12.9%.", "The remaining notes are on the crystal's structure and ground state.", "At its size, the gap in r²SCAN+rVV10 is typically 20 to 40% too narrow, by our tests, and can be under half the real one."]}, "run_times": {"this_property": ["HSE06 single point (14 atoms, 36 k-points): 19 s on 32 vCPUs (Intel Xeon).", "r²SCAN+rVV10 single point with independent-particle optics (14 atoms, 36 k-points, 154 bands, k·p interpolation between the k-points): 97 s on 4 vCPUs (Intel Xeon).", "r²SCAN+rVV10 single point with independent-particle optics (14 atoms, 36 k-points, 1 k-point for the optics, 25 empty bands): 57 s on 4 vCPUs (Intel Xeon).", "Together these used 20 vCPU-minutes."]}}